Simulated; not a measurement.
{"formula": "BiIn2GaSe6", "space_group": "C2/c", "property": "refractive index and optical absorption", "method": {"name": "r²SCAN+rVV10 by independent particles, moved to HSE06's gap, without excitons, local fields, phonons or spin–orbit coupling", "program": "dft", "known_error": "In our tests on 54 crystals with direct gaps over 1.2 eV, it missed the refractive index measured below the gap by 3% on average, while Abbe numbers were about a quarter too high, and absorption near the edge was often only half the measured."}, "notes": ["If p, d or f levels of Bi form a band edge, spin–orbit coupling mixes them, which can brighten a weak or forbidden transition, though not one that parity forbids, and can shrink the spread between polarisations.", "The onsets share the error of HSE06's gap. In our tests on 56 compounds of Tl, Pb or Bi, HSE06 without spin–orbit coupling missed the measured gap by 0.5 eV on average, and was usually too wide.", "The remaining notes are on the crystal's structure and ground state.", "Without spin–orbit coupling, the gap in r²SCAN+rVV10 of a compound of Pb, Bi or Po can be far wider than the real one, as it is in PbTe and Bi₂Te₃.", "With spin–orbit coupling a gap in r²SCAN+rVV10 is usually too narrow, so it needn't be nearer the real one than the gap without."], "caution": "Some of these results are doubtful; see the notes after them.", "structure": {"cell": {"a": 12.893, "b": 13.524, "c": 7.109, "beta": 111.88}, "sites": [["Bi", "4e", 0, 0.0943, 0.25], ["In", "8f", 0.1067, 0.4114, 0.1446], ["Ga", "4e", 0, 0.8272, 0.25], ["Se", "8f", 0.1329, 0.0642, 0.6788], ["Se", "8f", 0.1331, 0.2294, 0.0718], ["Se", "8f", 0.1234, 0.4102, 0.5262]], "relaxed_in": "r²SCAN+rVV10", "starting_structure": "a calculated one from the Alexandria database"}, "values": {"refractive_index_at_long_wavelengths": 2.89, "electronic_permittivity": 8.37, "refractive_index_at_589_nm": 3.44, "refractive_index_at_589_nm_by_polarisation": {"at 45° from a": 3.3, "along b": 3.38, "at 23° from c": 3.63}, "birefringence_at_long_wavelengths": 0.112, "birefringence_at_589_nm": 0.329, "abbe_number": null, "onset_of_direct_absorption_at_1_per_μm_eV": 2.18, "onset_above_band_gap_eV": 0.33, "onset_of_direct_absorption_at_10_per_μm_eV": 2.5, "direct_absorption_at_589_nm_per_μm": 0.22, "efficiency_of_an_ideal_solar_cell_0.5_μm_thick_by_direct_absorption_percent": 16.1}, "ground_state": {"method": "r²SCAN+rVV10", "program": "dft", "energy_above_hull_meV_per_atom": 73, "magnetic_order": "none"}, "notes_on_the_results": {"notes": ["Every transition is moved up by 0.39 eV, which makes the least direct gap 1.98 eV, as in HSE06. The band gap in HSE06 is 1.84 eV, and without phonons nothing is absorbed between the two.", "The transition across r²SCAN+rVV10's least direct gap, at Γ, is forbidden or nearly so: its Kane energy 2|p|²/m is under 0.01 eV. The first transition at that point whose mean Kane energy is 1 eV or more lies 1.03 eV higher.", "Some polarisation reaches 1 per μm at 2.14 eV, and at 2.29 eV all of them do, a spread of 0.15 eV. The first polarisation lies at 24° from a and the last along b, 90° apart.", "Up to 9 eV, the mean ε₂, smoothed by 0.1 eV, has a peak of 12 at 4.2 eV.", "Light of 589 nm lies above the direct gap, so the index there is the real part of a complex one, which we haven't tested and which can change fast with the wavelength. The mean index rises by 0.5441 from 656 to 486 nm, for an Abbe number of 4.5, which doesn't count, since the crystal absorbs at or near those wavelengths.", "Sunlight (AM1.5G) offers 18.4 mA/cm² above the band gap of 1.84 eV, of which a film 500 nm thick on a mirror, with no reflection at its front, absorbs 11.4 by direct transitions. With only the radiative loss of a perfect absorber with that gap, a film's efficiency would be 16.1%.", "Spin–orbit coupling, which is left out, narrows the least direct gap by 0.27 eV, and may move the onsets by as much. The absorption at 589 nm could then be much stronger.", "The remaining notes are on the crystal's structure and ground state.", "The crystal's strongest bonds, judged by their lengths, formed layers before its relaxation, and now form a three-dimensional network.", "The ground state's band edges weren't searched for again with spin–orbit coupling, so its gap with that may be too wide."]}, "run_times": {"this_property": ["HSE06 single point with band energies (20 atoms, 24 k-points, bands at 6 k-points): 62 s on 32 vCPUs (AMD EPYC).", "r²SCAN+rVV10 single point with independent-particle optics (20 atoms, 36 k-points, 252 bands, k·p interpolation between the k-points): 54 s on 16 vCPUs (AMD EPYC).", "r²SCAN+rVV10 single point with independent-particle optics (20 atoms, 36 k-points, 1 k-point for the optics, 37 empty bands): 21 s on 16 vCPUs (AMD EPYC).", "Together these used 53 vCPU-minutes."]}}